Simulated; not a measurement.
{"formula": "Ga4SbAs3", "space_group": "P-43m", "property": "point defect", "of": {"defect": "C on As's site"}, "method": {"name": "r²SCAN+rVV10 supercell at one k-point, searched from several starting structures in PBEsol, corrected for its size, and set against HSE06's band edges, with the energies of the states that are stable or nearly so from a larger supercell of 96 atoms", "program": "VASP 6.6.1, with our DFT code for the band edges and the permittivity, and pydefect 0.10.1 for the correction", "known_error": "Twenty-four acceptors' levels were 0.26 eV from measured ones on average, and mostly too deep; formation energies were 0.5 eV off for Schottky and Frenkel pairs, nearly all in halides, and a like calculation of neutral oxygen vacancies was 0.8 eV off; those tests had no larger supercell, with which 21 acceptors' error fell from 0.22 to 0.16 eV."}, "notes": ["Only the nearest neighbours are listed, so longer bonds may be left out.", "The remaining notes are on the crystal's structure and ground state.", "With spin–orbit coupling a gap in r²SCAN+rVV10 is usually too narrow, so it needn't be nearer the real one than the gap without."], "caution": "Some of these results are doubtful; see the notes after them.", "values": {"host_band_gap_eV": 0.83, "stable_charges": [0, -1], "transition_levels": [{"charges": "0/-1", "above_valence_band_eV": 0.03, "below_conduction_band_eV": 0.8, "kind": "shallow acceptor"}], "formation_energy_with_fermi_level_at_valence_band_top_eV": {"0": 2.06, "-1": 2.09}, "formation_energy_with_fermi_level_in_mid_gap_eV": 1.67, "growth_for_these_energies": {"favours_the_defect": "most", "chemical_potentials_from_elements_at_0_K_eV": {"C": 0.0, "As": -0.88}, "in_equilibrium_with": ["the phases into which the crystal would decompose, in its place", "elemental C", "elemental Ga", "solid GaSb from the Materials Project"]}}, "structure": {"cell": {"a": 5.764}, "sites": [["Ga", "4e", 0.2584, 0.2584, 0.2584], ["Sb", "1a", 0, 0, 0], ["As", "3c", 0, 0.5, 0.5]], "relaxed_in": "r²SCAN+rVV10", "starting_structure": "an ordered model of a disordered alloy, made by putting other elements into a structure from the Materials Project or the Crystallography Open Database and relaxing it with the learned potential PET-OMat"}, "ground_state": {"method": "r²SCAN+rVV10", "program": "our DFT code", "energy_above_hull_meV_per_atom": 29, "magnetic_order": "none"}, "notes_on_the_results": {"notes": ["Charges from +1 to −1 were calculated, in a supercell of 48 atoms whose images lie 10.0 Å apart. There, at one mean-value k-point, away from Γ, VASP relaxed ten defect structures with PBEsol, and then, with r²SCAN+rVV10, the best at each charge that the defect held. A relaxation stops, often at its first step in the second functional, once it is predicted to gain under 4 meV more in the first or 8 meV in the second, and that gain is counted. One that runs out of steps may have up to 50 meV left. The size correction (after Kumagai and Oba) uses a static permittivity of 13.4, from our DFT code's perturbation theory with r²SCAN. That functional gives this crystal a direct gap of only 0.49 eV, so the permittivity is a rough one, from a coarse k-mesh that avoids the points of high symmetry.", "Aligned by the mean electrostatic potential, HSE06's valence-band top lies 0.15 eV below r²SCAN+rVV10's, and its conduction-band bottom 0.24 eV above r²SCAN+rVV10's, whose gap is 0.45 eV with the supercell's settings. These values leave out spin–orbit coupling, which narrows the ground state's gap by 0.14 eV. Unless it is said below, a deep level stays put while those edges move, so its depth changes by that edge's shift.", "With r²SCAN+rVV10, VASP also relaxed the states that are stable or nearly so in a larger supercell, of 96 atoms whose images lie 14.1 Å apart, and corrected them likewise. That changed their energies by −0.01 eV at −1. The results include those changes, while the structures and any other state's energy are the first cell's. Counting from the valence-band top, the first cell alone gave (0/−1) shallow, about 0.028 eV from the valence-band top by a hydrogen-like model.", "The level (0/−1) is shallow: no deeper state of its hole was found by a search that began in PBEsol, and a hydrogen-like model with a calculated band mass of 0.37 free-electron masses binds it by roughly 0.028 eV.", "At a charge of −1, it has 4 Ga at 2.05 Å, where As had 4 Ga at 2.47 Å.", "These energies put the crystal 29 meV per atom above its competing phases of other formulas, which is within the functional's error, so it is taken as level with them, which narrows the chemical potentials' range or fixes them.", "With the Fermi level at the valence-band top, the formation energy is 3.99 eV at a charge of +1. By these runs that charge is never stable, and in a larger cell the defect may not keep it.", "The remaining notes are on the crystal's structure and ground state.", "In r²SCAN+rVV10, a gap as narrow as this crystal's is often half the real one, or less."]}, "run_times": {"this_property": ["Our DFT code, r²SCAN single point, 2 runs (8 atoms): 6 s (54 k-points) and 8 s (256 k-points) on 4 vCPUs (AMD EPYC).", "Our DFT code, r²SCAN single point with band energies, 3 runs (8 atoms): from 4 s (5×5×5 k-mesh, bands at 4 k-points) to 14 s (128 k-points, bands at 48 k-points) on 4 vCPUs (AMD EPYC), summing to 25 s.", "Our DFT code, HSE06 single point with band energies (8 atoms, 5×5×5 k-mesh, bands at 1 k-point): 26 s on 16 vCPUs (AMD EPYC).", "Our DFT code, r²SCAN DFPT permittivity and Born charges with their ground state (8 atoms, 54 k-points): 3.7 min on 4 vCPUs (Intel Xeon Platinum 8259CL).", "Our DFT code, r²SCAN DFPT Γ-point phonons with their ground state (8 atoms, 54 k-points): 6.3 min on 4 vCPUs (AMD EPYC 9R45).", "pydefect, finite-size charge corrections, 9 runs: 2 to 3 s each on 4 vCPUs (AMD EPYC), summing to 19 s.", "Its runs, timed or not, include those on the perfect crystal, and any on an element, but not those behind its hull of competing phases."]}}